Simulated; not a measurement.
{"formula": "Ba3(BO3)P", "space_group": "P6_3/mmc", "property": "band gap under pressure", "method": {"name": "r²SCAN, from cells of slightly less and more volume with the shape and atoms relaxed, at 0 K", "program": "dft", "known_error": "In our tests of r²SCAN on nine mostly stiff crystals without moments, the gap's dE/d ln V was on average 1.0 eV from the measured one and its dE/dP 7 meV per GPa, though a soft crystal's error per GPa can be many times that."}, "notes": ["The remaining notes are on the crystal's structure and ground state.", "The gap in r²SCAN is typically 20 to 30% too narrow, by our tests."], "values": {"gap_slope_with_pressure_meV_per_GPa": -63.5, "gap_slope_with_log_volume_eV": 2.93, "least_direct_gap_slope_with_log_volume_eV": 1.13, "hydrostatic_bulk_modulus_GPa": 46.1}, "structure": {"cell": {"a": 5.515, "c": 13.615}, "sites": [["Ba", "2b", 0, 0, 0.25], ["Ba", "4f", "1/3", "2/3", 0.5989], ["B", "2c", "1/3", "2/3", 0.25], ["P", "2a", 0, 0, 0], ["O", "6h", 0.4785, 0.957, 0.25]], "relaxed_in": "r²SCAN", "starting_structure": "a measured one from the Crystallography Open Database"}, "ground_state": {"method": "r²SCAN", "program": "dft", "energy_above_hull_meV_per_atom": 0, "band_gap_eV": 1.76, "magnetic_order": "none"}, "notes_on_the_results": {"notes": ["With 2% less and more volume (steps of 0.02 in ln V), and the shape and atoms relaxed, the pressure changes by +0.96 and −0.89 GPa, which is a bulk modulus of 46.1 GPa. Each 1% of volume changes a by 0.20% and c by 0.60%.", "The r²SCAN gap changes by −62 meV when squeezed and by +55 meV when stretched, so dE/d ln V is 2.93 eV and dE/dP is −63.5 meV per GPa.", "The least direct gap changes by −24 meV when squeezed and by +21 meV when stretched, so its dE/d ln V is 1.13 eV and its dE/dP is −24.6 meV per GPa."]}, "run_times": {"this_property": ["r²SCAN relaxation in a fixed cell, 5 runs (16 atoms, 147 k-points): from 6 s (1 step) to 11 s (4 steps) on 16 vCPUs (AMD EPYC), summing to 45 s.", "r²SCAN single point with band energies, 3 runs (16 atoms, bands at 36 k-points): from 14 s (32 k-points) to 16 s (50 k-points) on 4 vCPUs (AMD EPYC), summing to 45 s.", "Together these used 15 vCPU-minutes."]}}